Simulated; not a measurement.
{"formula": "Ru2Si", "space_group": "C2/m", "property": "Bader charges", "method": {"name": "r²SCAN, with Bader's analysis of the density", "program": "our DFT code", "known_error": "In our tests on over 100 crystals, our DFT code's and VASP's mean charges of an element differed by 0.01 e in the median, and by about 0.3 e at most, in perchlorates, where our DFT code's match a calculation with all the electrons."}, "notes": ["A Bader charge is not an oxidation state: in a salt it's usually smaller, and in an alloy it also counts how the atoms share the space.", "Our own script averages the atoms' charges, and gives any maximum of the density on a bond between two like atoms of a non-metal or metalloid to those atoms.", "Electrons between the atoms, as in an electride, count as an atom's unless the density has a maximum there."], "caution": "The crystal's structure or ground state is in some doubt; see the notes after the results.", "structure": {"cell": {"a": 10.109, "b": 2.833, "c": 5.633, "beta": 105.68}, "sites": [["Ru", "4i", 0.0279, 0, 0.2722], ["Ru", "4i", 0.3087, 0, 0.3524], ["Si", "4i", 0.3549, 0, 0.9563]], "relaxed_in": "r²SCAN", "starting_structure": "a calculated one from the Alexandria database"}, "values": {"mean_charges_e": {"Ru": -0.42, "Si": 0.83}, "mean_basin_volumes_Å3": {"Ru": 14.7, "Si": 9.4}}, "ground_state": {"method": "r²SCAN", "program": "our DFT code", "energy_above_hull_meV_per_atom": 61, "magnetic_order": "none"}, "notes_on_the_results": {"notes": ["The remaining notes are on the crystal's structure and ground state.", "Another structure of this formula, one from the Materials Project in space group Pnma, lies 22 meV per atom below the crystal."]}, "run_times": {"this_property": ["Our DFT code, r²SCAN single point with Bader charges (6 atoms, 1,120 k-points): 24 s on 4 vCPUs (AMD EPYC)."]}}